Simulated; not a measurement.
{"formula": "AgClO4·H2O", "space_group": "Pbca", "property": "orbital make-up of the electronic states", "method": {"name": "r²SCAN+rVV10, with Löwdin's projections of the states", "program": "our DFT code", "known_error": "In our tests on 61 crystals, our DFT code and VASP agreed within 0.05 eV on a centre and 1 point on a share nine times in ten, but another choice of orbitals often changes a share by 10 to 60% of itself, and typically moves a centre by 0.1 eV, or by 0.3 for an early metal's d and 0.7 for a metal's p."}, "notes": ["Our DFT code projects the states on free atoms' orbitals, made orthogonal by Löwdin's method, and our own script averages over energy, so counts and shares are approximate.", "A shell's centre is the mean energy of the middle 80% of its filled states, over all its element's atoms, and its marks are the means around their 10% and 90% points. Its count includes its share of the bonds, so a formally empty shell has one too.", "What a shell has below the lowest energy that is counted, as in the 2s bands of N, O and F, is left out, so its count can be short.", "Energies are from the valence-band top, and states are counted down to −12 eV. A shell may have gaps between its marks, so its centre is a mean and needn't be a level. Weight in a distant band can pull a mark far out, and the centre too.", "The shares of the highest filled and the lowest empty state are means over any states that are degenerate with them. Those within 0.3 eV can differ, since a flatter band nearby can outweigh that state.", "The remaining notes are on the crystal's structure and ground state.", "r²SCAN+rVV10 puts Cu's and Ag's filled d levels too high, so such a compound's gap is typically 0.8 to 1.5 eV too narrow, and can close."], "caution": "Some of these results are doubtful; see the notes after them.", "structure": {"cell": {"a": 7.435, "b": 13.096, "c": 8.24}, "sites": [["Ag", "8c", 0.1173, 0.1589, 0.2407], ["H", "8c", 0.1453, 0.6331, 0.5163], ["H", "8c", 0.1561, 0.5298, 0.4232], ["Cl", "8c", 0.1043, 0.6282, 0.8715], ["O", "8c", 0.0099, 0.1923, 0.5286], ["O", "8c", 0.011, 0.5375, 0.8206], ["O", "8c", 0.1386, 0.6029, 0.4083], ["O", "8c", 0.1583, 0.6875, 0.7291], ["O", "8c", 0.2354, 0.1009, 0.9637]], "relaxed_in": "r²SCAN+rVV10", "starting_structure": "a measured one from the Crystallography Open Database"}, "values": {"filled_shells": {"Ag 4d": {"electrons_per_atom": 9.9, "centre_eV": -0.86, "lower_mark_eV": -2.5, "upper_mark_eV": -0.2}, "H 1s": {"electrons_per_atom": 0.3, "centre_eV": -7.91, "lower_mark_eV": -9.5, "upper_mark_eV": -5.3}, "Cl 3p": {"electrons_per_atom": 1.4, "centre_eV": -8.63, "lower_mark_eV": -9.0, "upper_mark_eV": -6.4}, "O 2p": {"electrons_per_atom": 4.8, "centre_eV": -4.32, "lower_mark_eV": -8.7, "upper_mark_eV": -1.5}}, "shares_within_0.3_eV_of_the_valence_band_top_percent": {"Ag 4d": 74, "O 2p": 23, "the rest": 3}, "shares_within_0.3_eV_of_the_conduction_band_bottom_percent": {"H 1s": 8, "O 2p": 6, "Ag 4d": 1, "the rest": 85}, "shares_of_the_highest_filled_state_percent": {"Ag 4d": 68, "O 2p": 30, "the rest": 2}, "shares_of_the_lowest_empty_state_percent": {"H 1s": 8, "O 2p": 5, "Ag 4d": 1, "the rest": 86}}, "ground_state": {"method": "r²SCAN+rVV10", "program": "our DFT code", "energy_above_hull_meV_per_atom": 112, "magnetic_order": "none"}, "notes_on_the_results": {"notes": ["The rest of the states lies in shells that aren't named, such as most elements' outer s, or in no orbital, as between the atoms. At the conduction-band bottom it is so large that the named shells are a poor description. Most metals' empty p shells aren't projected on, so their neighbours' counts and shares take in part of that weight.", "The remaining notes are on the crystal's structure and ground state.", "Its volume ends 7% smaller than in the measured structure from which it began. The calculation leaves out thermal and zero-point expansion."]}, "run_times": {"this_property": ["Our DFT code, r²SCAN+rVV10 single point with density of states (72 atoms, 36 k-points, 280-point k-mesh for the density of states): 3.2 min on 16 vCPUs (Intel Xeon)."]}}